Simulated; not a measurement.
{"formula": "V2O5", "space_group": "Pmmn", "property": "point defect", "of": {"defect": "Si on V's site"}, "method": {"name": "DD-RSH-CAM supercell at one k-point, with the atoms relaxed from where r²SCAN+rVV10 left them after a search in PBEsol, and corrected for its size, with r²SCAN+rVV10's changes of energy in a larger supercell of 224 atoms", "program": "VASP 6.6.1, with our DFT code for the band gap and the permittivities, and pydefect 0.10.1 for the correction", "known_error": "Four deep acceptors' levels were 0.4 to 1.2 eV deeper than measured; those tests had no larger supercell and no relaxation in the hybrid."}, "notes": ["Charges from +3 to −1 were calculated, in a supercell of 112 atoms whose images lie 11.0 Å apart. There, at one mean-value k-point, away from Γ, VASP relaxed 26 defect structures with PBEsol, and then, with r²SCAN+rVV10, the best at each charge that the defect held. A relaxation stops, often at its first step in the second functional, once it is predicted to gain under 4 meV more in the first or 8 meV in the second, and that gain is counted. One that runs out of steps may have up to 50 meV left. The size correction (after Kumagai and Oba) uses a static permittivity of 5 to 27 by axis.", "The remaining notes are on the crystal's structure and ground state.", "A real form can lie above another if it is made at high pressure or temperature. DFT can also misrank two forms, as r²SCAN puts rutile above anatase, and hcp Co above bcc.", "In our tests on thirteen oxides of pentavalent V, the gap in r²SCAN was from 13% narrower than the measured one to 30% wider, and more often wider."], "caution": "Some of these results are doubtful; see the notes after them.", "values": {"stable_charges": null, "transition_levels": null}, "structure": {"origin_choice": 2, "cell": {"a": 3.535, "b": 11.564, "c": 4.222}, "sites": [["V", "4e", 0.25, 0.1018, 0.1118], ["O", "2a", 0.25, 0.25, 1.0064], ["O", "4e", 0.25, 0.1032, 0.4852], ["O", "4e", 0.25, 0.5687, 0.9962]], "relaxed_in": "r²SCAN+rVV10", "starting_structure": "a calculated one from the Materials Project"}, "ground_state": {"method": "r²SCAN+rVV10", "program": "our DFT code", "energy_above_hull_meV_per_atom": 13, "magnetic_order": "none"}, "notes_on_the_results": {"notes": ["VASP then relaxed the perfect cell and five of the defect's structures in DD-RSH-CAM, on the same lattice but without dispersion forces. The perfect cell's atoms moved by up to 0.07 Å, which gained 2.27 eV, and the defect's structures were given the same moves beforehand. The valence-band top is the perfect cell's highest level, moved by r²SCAN's step from its k-point to the true top. The gap of 4.71 eV is DD-RSH-CAM's by our DFT code on r²SCAN's structure, plus the 0.23 eV by which relaxing widened it at the cell's k-point. DD-RSH-CAM's share of exact exchange falls from 100% at short range to 19% at long range, which is the inverse of the crystal's electronic permittivity, and is half way between at 0.4 Å. Where a band edge is made of d levels whose shell isn't full, DD-RSH-CAM's gap can be far too wide: by 1 to 3 eV in the monoxides from MnO to NiO (Liu et al., 2020, J. Phys.: Condens. Matter 32, 015502). In our tests it is 0.7 eV too wide in TiO₂, whose shell is empty, and in LiCoO₂, whose cobalt has no moment, it is 6.5 eV where HSE06 gives 4.2.", "With r²SCAN+rVV10, VASP also relaxed the states that are stable or nearly so in a larger supercell, of 224 atoms whose images lie 14.3 Å apart, and corrected them likewise. That changed their energies by +0.01 eV at +2, 0.00 eV at +1, −0.02 eV at 0 and 0.00 eV at −1. DD-RSH-CAM wasn't run in that cell, and its energies at those charges are given the same changes.", "Its levels in DD-RSH-CAM aren't settled, since not every run finished soundly.", "Counting from the valence-band top, the study from r²SCAN+rVV10's energies, in HSE06's gap of 3.3 eV, has (+2/+1) at 1.17 eV; (+1/0) at 1.56 eV; (0/−1) at 1.96 eV. That puts (+2/+1) 2.09 eV, (+1/0) 1.70 eV and (0/−1) 1.30 eV below HSE06's conduction-band bottom.", "These further numbers aren't settled. By DD-RSH-CAM's own states, at +2, +1, 0 and −1, (+2/+1) lies 2.26 eV above the valence-band top, (+1/0) lies 2.31 eV above the valence-band top and (0/−1) lies 1.45 eV below the conduction-band bottom.", "The remaining notes are on the crystal's structure and ground state.", "The crystal's relaxation moved far from the starting structure.", "The crystal lies 13 meV per atom above another structure of this formula, one from our own calculations in space group P4/n."]}, "run_times": {"this_property": ["Our DFT code, r²SCAN DFPT permittivity and Born charges with their ground state (14 atoms, 100 k-points, further k-points of its own for the field's response): 14 s on 16 vCPUs (AMD EPYC).", "Our DFT code, RPA@r²SCAN dielectric matrix at one q-point with its ground state (14 atoms, 4 k-points, 720 empty bands, 150 eV screening cutoff): 15 s on 16 vCPUs (AMD EPYC).", "Our DFT code, DD-RSH-CAM single point (14 atoms, 64 k-points): 62 s on 16 vCPUs (AMD EPYC).", "Our DFT code, DD-RSH-CAM's screened stand-in single point with band energies (14 atoms, 64 k-points, bands at 3 k-points): 1.7 min on 16 vCPUs (AMD EPYC).", "Our DFT code, r²SCAN single point, 2 runs (14 atoms): 8 s (48 k-points) and 14 s (224 k-points) on 4 vCPUs (AMD EPYC).", "Our DFT code, r²SCAN single point with band energies (14 atoms, 48 k-points, bands at 97 k-points): 6 s on 16 vCPUs (AMD EPYC).", "Our DFT code, r²SCAN single point with band energies, 3 runs (14 atoms): from 8 s (48 k-points, bands at 8 k-points) to 13 s (120 k-points, bands at 4 k-points) on 4 vCPUs (AMD EPYC), summing to 31 s.", "Our DFT code, HSE06 single point with band energies (14 atoms, 64 k-points, bands at 3 k-points): 50 s on 16 vCPUs (AMD EPYC).", "Our DFT code, r²SCAN DFPT Γ-point phonons, permittivity and Born charges with their ground state (14 atoms, 100 k-points, further k-points of its own for the field's response): 26 s on 16 vCPUs (AMD EPYC).", "pydefect, finite-size charge corrections, 34 runs: 2 to 5 s each on 4 vCPUs, summing to 1.8 min.", "Its runs, timed or not, include those on the perfect crystal, and the semilocal search for the defect's structures."]}}